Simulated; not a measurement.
{"formula": "Ba2SrTi3O9", "space_group": "Cmm2", "property": "phonon spectrum", "method": {"name": "harmonic phonons by finite displacements in r²SCAN", "program": "Our DFT code for the forces and phonopy 4.13 for the interpolation, with our own scripts for the force constants and sums", "known_error": "In our tests of r²SCAN, 11 of 136 crystals with a measured structure had an imaginary mode, and in 7 crystals whose lowest mode was at 20i to 73i cm⁻¹, VASP's lay within 9 cm⁻¹ of it."}, "notes": ["The force constants are from frozen waves at 6 distinct wavevectors, on a superlattice that is at least 8 Å across.", "The LO–TO splitting is from Born charges and ε∞ found by perturbation theory in our DFT code with r²SCAN.", "The zone's boundary is listed only where a wave doubles the cell.", "The dispersion's lines are in the reciprocal axes of the conventional cell, and run from Γ up to the wave that doubles the primitive cell. A point with * is interpolated, which is least sure for the lowest branches, and can make a real mode imaginary. At ζ = 0 the longitudinal modes have their shift for that direction. On a superlattice under 10 Å across, a low mode with * can be off by half or more, as one was in our test of HfVGe.", "A negative frequency is an imaginary one.", "Wavevectors q are in the reciprocal axes of the conventional cell. After ≡ comes the shortest equivalent one.", "The remaining notes are on the crystal's structure and ground state.", "The gap in r²SCAN is typically 20 to 30% too narrow, by our tests."], "caution": "Some of these results are doubtful; see the notes after them.", "values": {"has_imaginary_modes": true, "most_imaginary_frequency_cm-1": -111, "most_imaginary_at": "Γ", "highest_frequency_cm-1": 798, "optical_frequencies_at_gamma_cm-1": [-111, -106, 97, 99, 102, 107, 121, 123, 162, 163, 170, 187, 217, 221, 224, 249, 260, 274, 278, 286, 294, 299, 316, 322, 324, 334, 341, 359, 379, 389, 405, 459, 466, 486, 494, 497, 501, 504, 506, 543, 723, 752], "frequencies_at_zone_boundary_cm-1": {"q = (0, 0, 1/2)": [-73, -64, 107, 112, 112, 119, 121, 123, 127, 133, 149, 155, 175, 179, 186, 187, 191, 209, 219, 245, 295, 295, 316, 322, 334, 335, 341, 352, 366, 417, 417, 426, 426, 432, 433, 444, 444, 461, 472, 503, 562, 574, 762, 780, 798], "q = (1/2, 1/2, 0)": [-15, 91, 94, 94, 102, 108, 108, 120, 127, 153, 183, 190, 191, 198, 211, 217, 225, 225, 260, 277, 279, 281, 290, 310, 315, 318, 322, 324, 333, 340, 341, 365, 367, 450, 463, 467, 504, 508, 509, 515, 524, 537, 690, 708, 732], "q = (1/2, 1/2, 1/2)": [28, 94, 101, 108, 109, 110, 110, 112, 119, 120, 152, 193, 198, 202, 211, 219, 223, 238, 243, 251, 288, 306, 311, 336, 340, 342, 352, 370, 386, 392, 396, 416, 423, 427, 432, 449, 458, 464, 473, 555, 558, 573, 768, 775, 785], "q = (1, 0, 0) ≡ (0, 1, 0)": [66, 67, 76, 80, 102, 109, 113, 114, 119, 147, 162, 169, 184, 185, 198, 201, 209, 221, 240, 262, 274, 289, 292, 307, 309, 316, 317, 328, 330, 346, 347, 420, 455, 456, 472, 476, 481, 483, 490, 500, 523, 536, 686, 732, 757], "q = (1, 0, 1/2) ≡ (0, 1, 1/2)": [87, 103, 105, 107, 107, 117, 130, 134, 135, 140, 141, 154, 177, 187, 202, 214, 215, 229, 253, 254, 257, 264, 280, 298, 305, 358, 366, 377, 387, 401, 407, 408, 431, 432, 440, 443, 446, 448, 470, 538, 555, 573, 768, 770, 798]}, "dispersion_cm-1": {"(ζ, 0, 0)": {"ζ = 0": [-106, 0, 0, 0, 97, 99, 101, 107, 121, 123, 161, 162, 170, 187, 217, 221, 223, 249, 260, 274, 278, 286, 294, 298, 316, 321, 324, 334, 341, 358, 379, 389, 405, 458, 466, 469, 486, 494, 497, 504, 506, 543, 705, 723, 752], "ζ = 1/2*": [79, 87, 92, 93, 103, 107, 107, 118, 125, 164, 176, 184, 190, 196, 200, 205, 229, 242, 255, 267, 270, 295, 300, 304, 311, 317, 323, 325, 336, 336, 351, 363, 364, 455, 456, 470, 495, 509, 510, 522, 529, 531, 692, 701, 737], "ζ = 1": [66, 67, 76, 80, 102, 109, 113, 114, 119, 147, 162, 169, 184, 185, 198, 201, 209, 221, 240, 262, 274, 289, 292, 307, 309, 316, 317, 328, 330, 346, 347, 420, 455, 456, 472, 476, 481, 483, 490, 500, 523, 536, 686, 732, 757]}, "(0, ζ, 0)": {"ζ = 0": [-111, 0, 0, 0, 97, 99, 102, 107, 121, 122, 162, 163, 168, 187, 217, 221, 224, 249, 260, 274, 278, 286, 293, 299, 316, 321, 324, 334, 341, 359, 379, 389, 405, 459, 462, 466, 494, 497, 501, 504, 505, 543, 684, 738, 752], "ζ = 1/2*": [-27, 42, 44, 72, 89, 94, 105, 109, 117, 125, 164, 170, 173, 175, 198, 216, 234, 241, 251, 275, 278, 288, 296, 302, 302, 317, 320, 326, 342, 344, 360, 408, 434, 456, 468, 470, 488, 491, 497, 501, 515, 540, 685, 735, 755], "ζ = 1": [66, 67, 76, 80, 102, 109, 113, 114, 119, 147, 162, 169, 184, 185, 198, 201, 209, 221, 240, 262, 274, 289, 292, 307, 309, 316, 317, 328, 330, 346, 347, 420, 455, 456, 472, 476, 481, 483, 490, 500, 523, 536, 686, 732, 757]}, "(0, 0, ζ)": {"ζ = 0": [-111, -106, 0, 0, 0, 99, 100, 102, 107, 121, 123, 163, 170, 186, 187, 217, 221, 224, 249, 260, 274, 278, 286, 294, 299, 321, 324, 334, 340, 359, 379, 389, 405, 459, 466, 470, 486, 494, 497, 501, 505, 506, 723, 744, 752], "ζ = 1/4*": [-92, -86, 88, 89, 102, 112, 113, 115, 116, 122, 124, 166, 174, 182, 195, 199, 200, 222, 225, 240, 278, 278, 303, 310, 311, 329, 340, 340, 348, 380, 391, 408, 412, 450, 456, 472, 477, 481, 487, 489, 541, 547, 747, 753, 772], "ζ = 1/2": [-73, -64, 107, 112, 112, 119, 121, 123, 127, 133, 149, 155, 175, 179, 186, 187, 191, 209, 219, 245, 295, 295, 316, 322, 334, 335, 341, 352, 366, 417, 417, 426, 426, 432, 433, 444, 444, 461, 472, 503, 562, 574, 762, 780, 798]}}, "density_of_states": {"bin_width_cm-1": 40, "percent_of_modes": [0, 2, 14, 6, 8, 9, 8, 8, 8, 6, 5, 8, 5, 5, 1, 0, 0, 1, 3, 2], "percent_imaginary": 0.5}, "mean_frequency_cm-1": null, "zero_point_energy_meV_per_atom": null, "vibrational_entropy_J_per_K_mol_atoms": null, "isochoric_heat_capacity_J_per_K_mol_atoms": null}, "structure": {"cell": {"a": 5.593, "b": 16.755, "c": 4.038}, "sites": [["Ba", "4e", 0, 0.333, 0], ["Sr", "2a", 0, 0, 0.0118], ["Ti", "2b", 0, 0.5, 0.5161], ["Ti", "4e", 0, 0.1647, 0.5159], ["O", "2b", 0, 0.5, 0.971], ["O", "4c", 0.25, 0.25, 0.4844], ["O", "4e", 0, 0.1629, 0.9717], ["O", "8f", 0.2469, 0.0817, 0.4788]], "relaxed_in": "r²SCAN", "starting_structure": "a calculated one from the Materials Project"}, "ground_state": {"method": "r²SCAN", "program": "our DFT code", "energy_above_hull_meV_per_atom": 6, "magnetic_order": "none"}, "notes_on_the_results": {"notes": ["There are imaginary modes at 3 of the 6 wavevectors that were calculated. The lowest calculated mode is 111i cm⁻¹ at Γ. It has 57% of its kinetic energy on O and 42% on Ti, and moves the atoms mostly along a. O moves furthest. So the crystal would distort at 0 K, unless zero-point motion prevents it. Heat can make such a structure stable, which harmonic phonons can't show.", "The optical frequencies at Γ are without the shift of the longitudinal modes, which takes none above the highest.", "The sums over the modes don't count as values, since they need every mode to be real. With every imaginary mode, which is 0.5% of all, taken as a real one of the same size, the sums over the zone give a mean frequency of 315 cm⁻¹, a zero-point energy of 58.6 meV per atom, and at 298 K an entropy of 22.0 and a heat capacity of 20.1 J/(K·mol of atoms). The lowest gap in the spectrum runs from 578 to 684 cm⁻¹."]}, "run_times": {"this_property": ["Our DFT code, r²SCAN single point (15 atoms, 144 k-points): 29 s on 4 vCPUs (AMD EPYC).", "Our DFT code, r²SCAN single point, 116 runs: from 7 s (15 atoms, 144 k-points) to 49 s (30 atoms, 72 k-points) on 16 vCPUs, summing to 48 min.", "Our DFT code, r²SCAN DFPT permittivity and Born charges with their ground state (15 atoms, 80 k-points, further k-points of its own for the field's response): 25 s on 16 vCPUs (AMD EPYC).", "phonopy, phonon spectrum and thermal properties from given force constants (15 atoms): 4 s on 4 vCPUs (AMD EPYC).", "phonopy, phonon density of states from given force constants (15 atoms): 3 s on 4 vCPUs (AMD EPYC).", "phonopy, phonon dispersion from given force constants (15 atoms): 2 s on 4 vCPUs (AMD EPYC).", "Together these used 13 vCPU-hours."]}}